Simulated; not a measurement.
{"formula": "IrBrCl2", "space_group": "C2/m", "property": "orbital make-up of the electronic states", "method": {"name": "r²SCAN+rVV10, with Löwdin's projections of the states", "program": "our DFT code", "known_error": "In our tests on 61 crystals, our DFT code and VASP agreed within 0.05 eV on a centre and 1 point on a share nine times in ten, but another choice of orbitals often changes a share by 10 to 60% of itself, and typically moves a centre by 0.1 eV, or by 0.3 for an early metal's d and 0.7 for a metal's p."}, "notes": ["Our DFT code projects the states on free atoms' orbitals, made orthogonal by Löwdin's method, and our own script averages over energy, so counts and shares are approximate.", "A shell's centre is the mean energy of the middle 80% of its filled states, over all its element's atoms, and its marks are the means around their 10% and 90% points. Its count includes its share of the bonds, so a formally empty shell has one too.", "Energies are from the valence-band top, and states are counted down to −12 eV, or −17 for Br 4p and Cl 3p. A shell may have gaps between its marks, so its centre is a mean and needn't be a level. Weight in a distant band can pull a mark far out, and the centre too.", "The shares of the highest filled and the lowest empty state are means over any states that are degenerate with them. Those within 0.3 eV can differ, since a flatter band nearby can outweigh that state.", "The rest of the states lies in shells that aren't named, such as most elements' outer s, or in no orbital, as between the atoms. Most metals' empty p shells aren't projected on, so their neighbours' counts and shares take in part of that weight.", "These states are calculated without spin–orbit coupling, which would split Br 4p and Ir 5d.", "The remaining notes are on the crystal's structure and ground state.", "In our tests on compounds of Rh, Ir, Pd, Pt or Au with oxygen or a halogen, the gap in r²SCAN+rVV10 was typically 30 to 50% narrower than HSE06's, which may itself be too wide."], "structure": {"cell": {"a": 6.059, "b": 10.79, "c": 6.012, "beta": 107.44}, "sites": [["Ir", "4g", 0, 0.1688, 0], ["Br", "4i", 0.2281, 0, 0.2421], ["Cl", "8j", 0.2443, 0.3227, 0.2268]], "relaxed_in": "r²SCAN+rVV10", "starting_structure": "a calculated one, made by putting other elements into a structure from the Materials Project or the Crystallography Open Database and relaxing it with the learned potential PET-OMat"}, "values": {"filled_shells": {"Ir 5d": {"electrons_per_atom": 7.5, "centre_eV": -2.51, "lower_mark_eV": -5.7, "upper_mark_eV": -0.4}, "Br 4p": {"electrons_per_atom": 5.2, "centre_eV": -3.39, "lower_mark_eV": -5.7, "upper_mark_eV": -0.9}, "Cl 3p": {"electrons_per_atom": 5.3, "centre_eV": -4.03, "lower_mark_eV": -6.1, "upper_mark_eV": -1.3}}, "shares_within_0.3_eV_of_the_valence_band_top_percent": {"Ir 5d": 56, "Br 4p": 24, "Cl 3p": 19, "the rest": 1}, "shares_within_0.3_eV_of_the_conduction_band_bottom_percent": {"Ir 5d": 54, "Cl 3p": 24, "Br 4p": 15, "the rest": 7}, "shares_of_the_highest_filled_state_percent": {"Ir 5d": 48, "Br 4p": 32, "Cl 3p": 19, "the rest": 1}, "shares_of_the_lowest_empty_state_percent": {"Ir 5d": 57, "Br 4p": 17, "Cl 3p": 17, "the rest": 9}}, "ground_state": {"method": "r²SCAN+rVV10", "program": "our DFT code", "energy_above_hull_meV_per_atom": 2, "magnetic_order": "none"}, "run_times": {"this_property": ["Our DFT code, r²SCAN+rVV10 single point with density of states (8 atoms, 5×5×5 k-mesh, 1,210-point k-mesh for the density of states): 26 s on 16 vCPUs (Intel Xeon)."]}}